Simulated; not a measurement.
{"formula": "TiSnO3", "space_group": "P2_1/m", "property": "point defect", "of": {"defect": "O vacancy", "site": ["O", "2e", 0.8059, 0.25, 0.3269]}, "method": {"name": "r²SCAN+rVV10 supercell at one k-point, searched from several starting structures in PBEsol, corrected for its size, and set against HSE06's band edges", "program": "VASP 6.6.1, with our DFT code for the band edges and the permittivity, our DFT code for the search for higher spins, and pydefect 0.10.1 for the correction", "known_error": "Seven anion vacancies' levels were 0.6 eV from measured ones on average; formation energies were 0.5 eV off for Schottky and Frenkel pairs, nearly all in halides, and a like calculation of neutral oxygen vacancies was 0.8 eV off."}, "notes": ["The remaining notes are on the crystal's structure and ground state.", "The gap in r²SCAN+rVV10 is typically 20 to 30% too narrow, by our tests."], "caution": "Some of these results are doubtful; see the notes after them.", "structure": {"cell": {"a": 6.151, "b": 3.658, "c": 6.702, "beta": 111.4}, "sites": [["Ti", "2e", 0.0178, 0.25, 0.1936], ["Sn", "2e", 0.4196, 0.25, 0.7225], ["O", "2e", 0.0532, 0.25, 0.902], ["O", "2e", 0.3091, 0.25, 0.3865], ["O", "2e", 0.8059, 0.25, 0.3269]], "relaxed_in": "r²SCAN+rVV10", "starting_structure": "a calculated one from the Alexandria database"}, "values": {"host_band_gap_eV": 3.09, "stable_charges": [2, 1, 0, -1, -2], "transition_levels": [{"charges": "+2/+1", "above_valence_band_eV": 1.42, "below_conduction_band_eV": 1.67}, {"charges": "+1/0", "above_valence_band_eV": 1.83, "below_conduction_band_eV": 1.25}, {"charges": "0/-1", "above_valence_band_eV": 2.16, "below_conduction_band_eV": 0.93}, {"charges": "-1/-2", "above_valence_band_eV": 2.83, "below_conduction_band_eV": 0.26}], "formation_energy_with_fermi_level_at_valence_band_top_eV": {"+2": -0.95, "+1": 0.47, "0": 2.3, "-1": 4.46, "-2": 7.29}, "formation_energy_with_fermi_level_in_mid_gap_eV": 2.01, "growth_for_these_energies": {"favours_the_defect": "most", "chemical_potentials_from_elements_at_0_K_eV": {"O": -2.93}, "in_equilibrium_with": ["the phases into which the crystal would decompose, in its place", "elemental Sn", "solid SnO₂ from the Materials Project"]}, "unpaired_electrons": {"+2": 0, "+1": 1, "0": 0, "-1": 1, "-2": null}, "capture_of_a_carrier": {"charge_before": 2, "captures": "electron", "zero_phonon_line_eV": 1.67, "relaxation_energy_eV": null, "mean_phonon_energy_meV": null, "huang_rhys_factor": null, "classical_barrier_to_nonradiative_capture_eV": null, "emission_peak_if_radiative_eV": null, "emission_width_at_300_K_eV": null}}, "ground_state": {"method": "r²SCAN+rVV10", "program": "our DFT code", "energy_above_hull_meV_per_atom": 68, "magnetic_order": "none"}, "notes_on_the_results": {"notes": ["Charges from +2 to −2 were calculated, in a supercell of 60 atoms whose images lie 9.6 Å apart. There, at one mean-value k-point, away from Γ, VASP relaxed eleven defect structures with PBEsol, and then, with r²SCAN+rVV10, the best at each charge that the defect held. A relaxation stops, often at its first step in the second functional, once it is predicted to gain under 4 meV more in the first or 8 meV in the second, and that gain is counted. One that runs out of steps may have up to 50 meV left. The size correction (after Kumagai and Oba) uses a static permittivity of 11 to 38 by axis. Of three sites it is on the one that is lowest at a charge of +2, by 0.78 and 0.86 eV in PBEsol. Its other charges were started only there, and on another site its levels may differ.", "Aligned by the mean electrostatic potential, HSE06's valence-band top lies 0.28 eV below r²SCAN+rVV10's, and its conduction-band bottom 0.60 eV above r²SCAN+rVV10's, whose gap is 2.20 eV with the supercell's settings. These values leave out spin–orbit coupling, which hardly changes the ground state's gap. Unless it is said below, a deep level stays put while those edges move, so its depth changes by that edge's shift.", "At a charge of +2, its nearest Ti (at first 1.83 Å away) moves about 0.25 Å outwards. At a charge of +1, with one unpaired electron and 71% of the atoms' spin on one Ti, its nearest Ti (at first 1.83 Å away) moves about 0.15 Å outwards. At a charge of 0, its nearest Ti (at first 1.83 Å away) moves about 0.1 Å outwards. At a charge of −1, with one unpaired electron and 74% of the atoms' spin on one Ti, its nearest Ti (at first 1.83 Å away) moves about 0.1 Å inwards. At a charge of −2, its nearest Ti (at first 1.83 Å away) moves about 0.2 Å inwards.", "These energies put the crystal 68 meV per atom above its competing phases of other formulas, so it is taken as level with them, which narrows the chemical potentials' range or fixes them.", "Where a closed shell's last filled and first empty orbitals lay close in energy and were at least partly localised, our DFT code relaxed it in r²SCAN+rVV10 both without spin and as a triplet. For the charge of 0, where they lay 0.99 eV apart, the triplet lies 0.27 eV higher than the closed shell. For the charge of −2, where they lay 0.25 eV apart, the triplet puts an electron into the conduction band, and so isn't counted as a state of the defect; its total energy is 0.15 eV lower than the closed shell's. With the true, wider gap the defect might hold such a triplet, so the spin at −2 is unsure in r²SCAN+rVV10. No state with opposed spins and no net moment was sought.", "At a charge of +2 the defect can capture an electron from the conduction-band bottom, which frees 1.67 eV. The energy that the atoms then give to phonons is uncertain, since before they move the captured carrier may lie partly in a band, so it isn't given, and nor is what follows from it. Any error in HSE06's gap passes into these energies. The electron is taken from its band's edge, though by this method it first traps itself in this crystal, by 0.47 eV, which would lower the zero-phonon line by as much.", "That near the conduction-band bottom, and at so high a charge, (−1/−2) may not lie in the gap at all, given the error of the correction for the cell's size.", "O₂ is taken as no richer than at 1000 K and 1 bar, and all else is at 0 K. With the Fermi level less than 0.47 eV above the valence-band top its energy is below zero, so it would form until it had pushed the Fermi level back. No growth is in equilibrium with so unstable a crystal. Its own atoms' chemical potentials are on average 0.07 eV higher than those that are used, and one element's may be many times that, which would shift the formation energies, but not the levels.", "The level (−1/−2) lies inside r²SCAN's own conduction band, and would leave the gap if it moved with that edge to HSE06's. By this method, the last electron at a charge of −2 is bound hardly more deeply, if at all, than one that traps itself in the perfect crystal, which gains 0.47 eV with its self-interaction avoided. So it may belong or pass to the host, and that charge may not be stable. In such a compound of Ti, HSE06's gap may be too wide as well as too narrow, and the levels' depths err with it. The edges' error also passes into the formation energies of charged states, and of those with a shallow or localised carrier.", "The remaining notes are on the crystal's structure and ground state.", "Another structure of this formula, one from the Materials Project in space group R-3, lies 41 meV per atom below the crystal."]}, "run_times": {"this_property": ["Our DFT code, r²SCAN single point, 2 runs (10 atoms): 5 s (80 k-points) and 7 s (270 k-points) on 4 vCPUs (AMD EPYC).", "Our DFT code, r²SCAN single point with band energies, 2 runs (10 atoms, 80 k-points): 5 s (bands at 19 k-points) and 9 s (bands at 138 k-points) on 4 vCPUs (AMD EPYC).", "Our DFT code, HSE06 single point with band energies (10 atoms, 80 k-points, bands at 5 k-points): 61 s on 16 vCPUs (AMD EPYC).", "Our DFT code, r²SCAN single point with band energies (10 atoms, 128 k-points, bands at 4 k-points): 8 s on 4 vCPUs (AMD EPYC).", "Our DFT code, r²SCAN DFPT Γ-point phonons, permittivity and Born charges with their ground state (10 atoms, 96 k-points, further k-points of its own for the field's response): 33 s on 16 vCPUs (Intel Xeon).", "pydefect, finite-size charge corrections, 17 runs: 2 to 4 s each on 4 vCPUs, summing to 40 s.", "Our DFT code, r²SCAN+rVV10 relaxation of a supercell's atoms, to compare its spins, 4 runs (59 atoms, 1 k-point): from 2.6 min (3 steps) to 9.8 min (spin-polarised, 6 steps) on 4 vCPUs (Intel Xeon), summing to 25 min.", "Its runs, timed or not, include those on the perfect crystal, and any on an element, but not those behind its hull of competing phases."]}}